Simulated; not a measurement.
{"material": "amorphous SiO₂/largely crystalline HfO₂ with an oxide layer of P, at 3.6×10¹⁴ cations/cm²", "family": "thinner and thicker dipole layers between amorphous silica and largely crystalline hafnia", "design": {"dopant": "P", "codopant": null, "share": 50, "cations": 4}, "added_cations_1e14_per_cm2": {"P": 3.63}, "method": "Learned potentials made this structure. NEP89 quenched the two films, and PET-MAD relaxed them, and then, with every mass set to 25 u, melted the middle of the stack at 5000 K, held it at 3200 K for 4.5 ps, cooled it to 1400 K in 9 ps and then to 100 K, and relaxed it. r²SCAN at 500 eV (PAW, Γ point, dipole correction) then relaxed it for up to 12 steps, towards 0.12 eV/Å. Atoms tagged 0 stayed where the potentials put them, and those tagged 2 moved as one body. The undoped stacks' and crystalline oxides' values were calculated beforehand in the DFT code, with the same PAW files. A threshold shift is the vacuum step of a blank, which is the same stack with a layer of HfO₂, less this stack's. In trials with P alone, at eight cations a cell, no chain of bonds joined the silica to the hafnia in 3 of 16 cells. The shift of such a cell is that of two separate faces with the oxide between them, and not of a bonded gate stack. The blank's layer has as many cations as this one. What HSE06 adds to the blank is taken from a blank with eight. No cell was tested for whether bonds still join the silica to the hafnia.", "check_against_measurements": "At this dose the method failed its check. With La, Al and Y, mean shifts from the blank were 0.165 V off, where predicting no shift gives 0.166, though the three came out in the measured order. From the stack with no layer, which wasn't the check's zero, they were 0.05 V off. The measured values were interpolated or scaled from other doses, and the other elements and quantities are unchecked at this one. No measured shift was compared for P.", "limits": "There is no silicon channel, gate metal or fixed charge, and the layer was put at the interface by hand. The potentials have no explicit long-range electrostatics. PET-MAD's energies favour large dipoles more than r²SCAN's do, so it probably exaggerates differences between layers. The slab's free faces can set its gap. The melt's height is fixed by an assumed volume for each oxide, which the added thickness mostly repeats.", "note": "This is one small glass. Its step scatters from glass to glass by 0.6 to 1.2 V, depending on the layer, so only the mean of many is a prediction. A state's shares are as the DFT code divides it among the atoms, and another division would give other shares.", "zero_of_the_shifts": "The blank only adds HfO₂ to HfO₂, which should shift nothing, yet its vacuum step lies 0.21 ± 0.05 V from that of the stack with no layer, for an unknown cause. So the zero of these shifts is unsure by about that much, and those from the blank were mostly more negative than the measured ones.", "threshold_shift_of_all_cells_V": {"mean": -0.43, "standard_error": 0.091, "cells": 123, "mean_from_the_stack_with_no_layer": -0.207}, "left_out_of_the_mean_because": "the gap was under 0.2 eV", "r2SCAN": {"vacuum_step_hafnia_less_silica_eV": -5.189, "slab_gap_eV": 0.035, "highest_filled_state_shares": {"O": 0.97, "Si": 0.03, "Hf": 0.0, "P": 0.0}, "lowest_empty_state_shares": {"O": 0.4, "Si": 0.0, "Hf": 0.6, "P": 0.0}, "threshold_shift_V": 3.234, "largest_force_left_eV_per_angstrom": 0.067, "dopants": {"P": {"effective_coordination_number": 3.86, "oxygen_bond_angstrom": 1.535, "share_of_its_oxygens_on_Si": 0.27, "share_of_its_oxygens_on_Hf": 0.6}}, "Si_O_Si_bridges": 47, "oxygens_on_one_Si": 4, "O_O_bonds": 0}, "structure_from_the_learned_potentials": {"cell_angstrom": [10.5, 10.5, 28.0], "elements": "O O O O O Si O Si O O O O Si O Si O Si O Si O O O O Si O Si Si Si O Si O O O Si O Si Si O Si Si O O Si O O Si O Si O O O O O O O Si Si O O O O Si O O O O O O Si O O Si O O O O Hf O Hf Hf Hf Hf O O O O O O O Hf O O O O O O Hf O Hf Hf O O O O O O Hf O O O O Hf O Hf O O O Hf O Hf O O O O Hf O O O O O Hf Hf Hf O O Hf Hf O O Hf O Hf Hf Hf O P O P O O O O O O P P O O", "tags": "11101000101010011001111111101001000111111101001000110011101000000100001011211122222121222121112122121111212211212121222222112212221211111211211211111111111111", "positions_angstrom": [[4.335, 1.539, 10.428], [4.451, 6.79, 10.193], [5.877, 5.594, 11.441], [7.817, 4.798, 7.805], [0.247, 4.401, 11.893], [1.522, 1.25, 6.055], [5.402, 3.393, 7.548], [4.64, 0.647, 6.186], [5.958, 10.322, 12.576], [2.52, 8.545, 5.235], [4.037, 4.399, 9.607], [1.077, 5.396, 6.535], [4.529, 0.362, 9.302], [9.558, 6.74, 7.766], [8.636, 4.002, 6.649], [9.564, 0.975, 9.269], [3.174, 7.511, 11.249], [3.071, 0.876, 5.941], [10.462, 2.067, 8.408], [4.255, 8.595, 11.878], [1.981, 8.263, 12.225], [7.547, 6.674, 9.585], [3.88, 1.408, 13.13], [9.803, 5.594, 11.337], [10.201, 1.834, 11.697], [0.439, 8.472, 12.047], [5.666, 9.159, 11.442], [1.106, 8.886, 5.952], [8.322, 5.787, 11.976], [4.436, 5.568, 5.553], [0.708, 10.421, 5.492], [0.667, 2.976, 9.566], [4.964, 9.688, 5.552], [10.241, 6.297, 6.347], [1.336, 2.779, 5.449], [7.432, 0.27, 12.96], [4.318, 5.2, 11.039], [8.209, 0.319, 11.564], [3.735, 2.352, 11.7], [9.644, 0.572, 10.857], [3.071, 5.955, 11.855], [9.621, 5.147, 9.791], [2.011, 4.146, 6.081], [10.5, 9.717, 11.106], [1.316, 8.785, 7.579], [4.153, 4.334, 8.033], [2.149, 2.521, 11.659], [5.995, 3.208, 6.024], [0.04, 7.7, 5.569], [4.352, 5.691, 7.174], [10.364, 7.096, 11.466], [10.326, 8.799, 13.6], [7.597, 3.036, 5.918], [9.241, 5.176, 5.68], [3.053, 10.211, 9.129], [0.704, 3.002, 11.182], [7.124, 6.546, 11.155], [9.753, 3.099, 7.39], [2.41, 7.789, 9.757], [5.626, 4.54, 5.159], [3.855, 8.33, 7.473], [4.02, 8.399, 5.844], [4.667, 7.1, 5.108], [5.421, 1.825, 5.42], [1.115, 1.322, 7.6], [5.614, 9.84, 9.962], [2.792, 3.655, 7.435], [5.012, 0.698, 7.77], [2.661, 8.774, 8.496], [3.067, 4.83, 5.039], [4.415, 3.75, 11.956], [8.626, 5.834, 8.735], [2.656, 1.404, 15.37], [4.056, 2.349, 17.552], [2.268, 2.034, 22.959], [4.062, 9.953, 16.934], [3.856, 9.474, 18.922], [2.36, 0.41, 19.197], [7.518, 8.431, 22.532], [2.266, 5.845, 21.437], [0.517, 8.432, 22.535], [0.518, 3.181, 22.534], [7.518, 6.958, 21.144], [9.276, 0.334, 19.402], [0.517, 9.683, 20.95], [3.814, 9.813, 14.516], [0.518, 1.71, 21.145], [5.768, 7.286, 22.958], [0.518, 4.433, 20.952], [5.726, 6.607, 17.36], [9.265, 9.725, 22.906], [5.709, 0.04, 19.056], [2.287, 5.594, 19.283], [0.495, 5.992, 17.334], [9.266, 2.034, 22.958], [9.149, 3.093, 18.41], [4.018, 8.431, 22.536], [7.516, 1.709, 21.144], [5.89, 1.483, 17.227], [5.766, 5.845, 21.436], [7.162, 7.928, 17.915], [0.649, 3.065, 16.963], [5.767, 5.508, 19.211], [9.143, 8.065, 15.669], [2.267, 7.285, 22.961], [9.523, 8.444, 18.534], [5.766, 0.596, 21.434], [9.267, 7.284, 22.96], [2.172, 3.157, 18.951], [2.717, 8.017, 15.96], [4.015, 4.431, 20.953], [0.487, 9.777, 18.894], [7.517, 9.682, 20.949], [2.426, 6.742, 17.642], [4.015, 9.681, 20.951], [3.989, 5.338, 17.225], [2.265, 9.726, 22.909], [2.266, 0.596, 21.435], [0.517, 6.959, 21.145], [9.267, 0.596, 21.433], [5.767, 2.035, 22.959], [5.766, 4.477, 22.911], [0.51, 0.532, 17.37], [7.526, 5.509, 17.177], [7.517, 3.181, 22.535], [4.017, 1.709, 21.146], [7.195, 4.2, 14.233], [4.017, 6.958, 21.148], [7.515, 4.432, 20.951], [2.264, 4.476, 22.912], [7.58, 4.286, 18.849], [9.267, 5.846, 21.436], [7.7, 9.649, 18.83], [4.327, 7.645, 18.37], [7.702, 0.437, 17.335], [2.116, 1.786, 17.374], [4.081, 4.02, 18.815], [9.266, 4.474, 22.908], [1.978, 8.412, 18.668], [9.407, 1.746, 16.694], [5.768, 9.727, 22.908], [0.452, 4.297, 18.671], [9.065, 6.904, 17.363], [4.017, 3.181, 22.536], [7.44, 1.676, 13.786], [3.956, 8.881, 15.771], [9.295, 2.81, 14.987], [9.315, 9.255, 14.669], [7.303, 2.57, 16.196], [6.066, 2.967, 18.687], [9.682, 0.047, 15.356], [5.187, 7.977, 15.784], [9.245, 5.619, 19.227], [7.967, 9.532, 13.946], [3.871, 0.948, 14.566], [7.77, 2.944, 14.675], [5.169, 1.26, 15.306], [6.868, 8.079, 11.618]]}, "structure_after_r2SCAN": {"cell_angstrom": [10.5, 10.5, 28.0], "elements": "O O O O O Si O Si O O O O Si O Si O Si O Si O O O O Si O Si Si Si O Si O O O Si O Si Si O Si Si O O Si O O Si O Si O O O O O O O Si Si O O O O Si O O O O O O Si O O Si O O O O Hf O Hf Hf Hf Hf O O O O O O O Hf O O O O O O Hf O Hf Hf O O O O O O Hf O O O O Hf O Hf O O O Hf O Hf O O O O Hf O O O O O Hf Hf Hf O O Hf Hf O O Hf O Hf Hf Hf O P O P O O O O O O P P O O", "tags": "11101000101010011001111111101001000111111101001000110011101000000100001011211122222121222121112122121111212211212121222222112212221211111211211211111111111111", "positions_angstrom": [[4.401, 1.598, 10.285], [4.62, 6.831, 10.243], [6.129, 5.4, 11.476], [7.817, 4.798, 7.805], [0.242, 4.347, 11.88], [1.522, 1.25, 6.055], [5.402, 3.393, 7.548], [4.64, 0.647, 6.186], [6.065, 10.353, 12.416], [2.52, 8.545, 5.235], [4.093, 4.438, 9.617], [1.077, 5.396, 6.535], [4.548, 0.342, 9.259], [9.558, 6.74, 7.766], [8.636, 4.002, 6.649], [9.56, 0.975, 9.232], [3.304, 7.476, 11.167], [3.071, 0.876, 5.941], [10.462, 2.067, 8.408], [4.254, 8.708, 11.787], [2.07, 8.136, 12.262], [7.622, 6.721, 9.618], [3.976, 1.332, 12.866], [9.87, 5.573, 11.256], [10.332, 1.714, 11.671], [0.626, 8.373, 11.723], [5.703, 9.128, 11.326], [1.106, 8.886, 5.952], [8.506, 5.971, 12.033], [4.436, 5.568, 5.553], [0.708, 10.421, 5.492], [0.678, 2.964, 9.56], [4.964, 9.688, 5.552], [10.241, 6.297, 6.347], [1.336, 2.779, 5.449], [7.551, 0.2, 12.783], [4.532, 5.263, 11.018], [8.44, 0.063, 11.487], [3.814, 2.43, 11.521], [9.819, 0.478, 10.751], [3.265, 5.956, 11.887], [9.533, 5.015, 9.782], [2.011, 4.146, 6.081], [10.774, 9.679, 10.831], [1.316, 8.785, 7.579], [4.153, 4.334, 8.033], [2.229, 2.582, 11.597], [5.995, 3.208, 6.024], [0.04, 7.7, 5.569], [4.352, 5.691, 7.174], [10.567, 7.015, 11.105], [10.238, 8.7, 13.181], [7.597, 3.036, 5.918], [9.241, 5.176, 5.68], [3.067, 10.206, 9.145], [0.748, 2.968, 11.163], [7.202, 6.531, 11.18], [9.753, 3.099, 7.39], [2.394, 7.83, 9.781], [5.626, 4.54, 5.159], [3.855, 8.33, 7.473], [4.02, 8.399, 5.844], [4.667, 7.1, 5.108], [5.421, 1.825, 5.42], [1.115, 1.322, 7.6], [5.678, 9.838, 9.875], [2.792, 3.655, 7.435], [5.012, 0.698, 7.77], [2.661, 8.774, 8.496], [3.067, 4.83, 5.039], [4.528, 3.75, 11.942], [8.626, 5.834, 8.735], [2.926, 1.138, 15.129], [4.353, 2.166, 17.222], [2.605, 1.837, 22.53], [4.616, 9.777, 16.569], [4.187, 9.262, 18.498], [2.688, 0.214, 18.791], [7.855, 8.235, 22.103], [2.603, 5.648, 21.008], [0.855, 8.236, 22.106], [0.855, 2.984, 22.105], [7.855, 6.762, 20.715], [9.604, 0.14, 18.994], [0.854, 9.486, 20.521], [4.17, 9.695, 14.185], [0.855, 1.513, 20.715], [6.106, 7.09, 22.529], [0.855, 4.236, 20.522], [6.057, 6.417, 16.891], [9.603, 9.529, 22.476], [6.047, -0.133, 18.715], [2.627, 5.453, 18.865], [0.814, 5.842, 16.925], [9.604, 1.837, 22.529], [9.488, 2.923, 18.055], [4.355, 8.234, 22.106], [7.854, 1.512, 20.715], [6.168, 1.284, 16.847], [6.104, 5.648, 21.007], [7.465, 7.728, 17.544], [0.956, 2.924, 16.57], [6.101, 5.33, 18.792], [9.382, 8.02, 15.394], [2.604, 7.088, 22.531], [9.841, 8.254, 18.155], [6.104, 0.399, 21.005], [9.604, 7.088, 22.53], [2.475, 3.023, 18.58], [3.097, 7.938, 15.637], [4.352, 4.234, 20.524], [0.808, 9.581, 18.466], [7.854, 9.485, 20.519], [2.759, 6.56, 17.181], [4.353, 9.484, 20.522], [4.313, 5.157, 16.802], [2.602, 9.53, 22.479], [2.604, 0.399, 21.006], [0.855, 6.762, 20.716], [9.605, 0.4, 21.004], [6.104, 1.839, 22.53], [6.104, 4.28, 22.481], [0.802, 0.387, 17.009], [7.86, 5.338, 16.758], [7.854, 2.984, 22.106], [4.355, 1.512, 20.716], [7.4, 4.183, 14.063], [4.354, 6.761, 20.719], [7.852, 4.235, 20.522], [2.602, 4.279, 22.482], [7.893, 4.092, 18.397], [9.605, 5.649, 21.006], [8.02, 9.464, 18.406], [4.669, 7.443, 17.953], [8.007, 0.264, 16.945], [2.4, 1.634, 17.029], [4.411, 3.856, 18.397], [9.604, 4.278, 22.479], [2.317, 8.234, 18.233], [9.697, 1.6, 16.268], [6.105, 9.53, 22.478], [0.765, 4.147, 18.239], [9.379, 6.744, 16.945], [4.355, 2.984, 22.106], [7.664, 1.678, 13.492], [4.364, 8.736, 15.378], [9.538, 2.785, 14.668], [9.441, 9.191, 14.349], [7.592, 2.451, 15.925], [6.364, 2.789, 18.327], [9.978, -0.027, 14.976], [5.549, 7.778, 15.341], [9.557, 5.444, 18.827], [7.988, 9.552, 13.938], [4.13, 0.82, 14.238], [8.002, 2.906, 14.386], [5.427, 1.208, 14.951], [6.864, 8.05, 11.664]]}, "run_times": ["melt and quench of 2 cells with the learned potential PET-MAD, 64 runs (158 atoms): 2,179 to 6,415 s each on 4 vCPUs (AMD EPYC, Intel Xeon).", "r²SCAN relaxation, 128 runs (158 atoms): 103 to 735 s each on 16 vCPUs (AMD EPYC, Intel Xeon).", "HSE06 single point, 4 runs (158 atoms): 361 to 470 s each on 16 vCPUs (AMD EPYC)."]}